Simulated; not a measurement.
{"material": "amorphous Al₄₃Na₂₉Si₂₈ oxide", "nominal_atomic_percent": {"Al": 18.3, "Na": 12.34, "O": 57.45, "Si": 11.91}, "how_its_cells_were_made": "The learned potential PET-MAD-S 1.6 cooled 6 melts of about 100 atoms (starting temperature 3700 to 4300 K) at 81 to 94 K/ps, with its pressure corrected to DFT's, to 45% of their starting temperature, and then to 300 K in a few ps. VASP, in r²SCAN+rVV10 without spin, then relaxed each glass's atoms and volume at 0 K. Springs kept the hot anions from pairing. So fast a quench leaves more disorder than a real glass has, and the composition may really crystallise or unmix.", "cell": "Number 6 of 6. One cell's values scatter about the glass's.", "atoms_in_the_cell": {"Al": 18, "Na": 12, "O": 57, "Si": 12}, "structure": {"method": "A learned potential's quench, last relaxed in r²SCAN+rVV10 by our DFT code.", "cubic_cell_side_angstrom": 10.965, "positions_angstrom": {"Al": [[9.01, 9.31, 2.0], [3.44, 1.28, 7.2], [0.28, 10.42, 0.47], [8.03, 10.3, 10.51], [6.8, 9.92, 4.68], [2.26, 7.14, 7.22], [8.06, 6.15, 7.86], [5.63, 0.98, 1.13], [6.93, 4.83, 10.3], [4.17, 0.53, 9.54], [10.4, 6.35, 6.3], [5.99, 3.2, 3.63], [4.0, 9.72, 2.82], [9.51, 0.94, 7.62], [8.29, 1.74, 4.67], [6.39, 8.95, 2.19], [2.17, 7.76, 0.9], [0.19, 2.51, 0.67]], "Na": [[4.24, 6.85, 3.7], [6.6, 7.7, 10.38], [0.96, 8.53, 3.88], [4.8, 9.54, 6.86], [10.51, 3.41, 6.46], [0.43, 9.22, 8.32], [10.06, 6.96, 10.83], [2.84, 5.05, 9.99], [3.21, 2.34, 1.84], [7.25, 5.05, 5.38], [8.77, 3.6, 2.28], [6.5, 1.86, 6.86]], "O": [[3.04, 0.15, 3.15], [3.0, 0.3, 5.82], [0.16, 1.64, 7.8], [4.91, 0.73, 7.94], [2.81, 2.49, 4.27], [4.42, 1.45, 10.95], [8.04, 5.99, 9.59], [7.75, 9.34, 3.29], [1.8, 5.75, 3.29], [5.21, 3.06, 5.22], [8.82, 1.87, 6.34], [7.49, 9.12, 0.8], [0.49, 0.96, 1.58], [9.48, 10.19, 7.29], [10.27, 5.3, 2.63], [7.25, 0.88, 0.24], [5.52, 2.18, 2.34], [1.01, 3.65, 1.71], [5.31, 5.28, 9.68], [1.09, 2.65, 10.16], [5.62, 4.93, 3.23], [5.27, 9.19, 3.98], [0.68, 5.11, 5.65], [4.15, 9.83, 9.96], [3.35, 4.91, 5.08], [7.17, 5.04, 1.06], [9.59, 7.66, 2.03], [7.29, 3.2, 9.85], [2.59, 1.03, 8.73], [9.43, 2.58, 0.37], [3.19, 7.41, 10.47], [5.12, 7.75, 8.7], [1.25, 6.18, 0.87], [0.96, 8.88, 0.45], [8.72, 1.02, 9.24], [2.77, 8.62, 8.05], [6.94, 0.66, 4.72], [7.91, 6.12, 3.39], [9.52, 1.53, 3.39], [9.13, 5.24, 6.82], [0.54, 7.06, 7.49], [5.93, 7.25, 2.0], [6.34, 5.89, 7.32], [2.34, 7.2, 5.43], [5.27, 10.27, 1.69], [3.51, 5.96, 7.8], [9.53, 10.25, 0.49], [0.53, 0.08, 9.85], [8.75, 7.69, 7.4], [0.84, 0.77, 4.34], [3.0, 8.36, 2.34], [7.64, 9.45, 9.03], [7.03, 9.39, 6.36], [10.08, 7.08, 4.66], [7.65, 3.26, 4.11], [10.43, 10.0, 2.92], [3.16, 2.94, 6.85]], "Si": [[1.05, 1.41, 9.12], [3.65, 3.37, 5.39], [9.46, 6.62, 3.25], [0.85, 5.21, 2.1], [1.95, 5.7, 4.9], [5.06, 6.13, 8.3], [10.76, 0.59, 3.11], [8.19, 9.21, 7.5], [8.2, 2.03, 10.4], [2.46, 0.9, 4.43], [3.74, 8.43, 9.35], [6.63, 5.84, 2.36]]}}, "density": {"method": "The volume that VASP's r²SCAN+rVV10 gave after the learned potential's quench.", "known_error": "It was 4% from the measured density (root mean square) in 45 oxide glasses and dense films.", "g_per_cm3": 2.53}, "thermal_conductivity": {"method": "Calculated by the harmonic theory of Allen and Feldman, in r²SCAN+rVV10 without spin, by our plane-wave PAW DFT code. That relaxed the cell's atoms again at its volume, to 0.003 eV/Å, and found its force constants by perturbation theory, at 500 eV and Γ. They were interpolated to 4×4×4 wavevectors, with the long-ranged forces of the Born charges. A mode's diffusivity sums its couplings to the others by the heat flux, and we gave that sum's delta function a Gaussian's standard deviation of 1.3 meV, which is four spacings of the lower half of the modes. The modes have Bose–Einstein statistics, and the structure is frozen at every temperature. Anharmonicity, the long free paths of sound waves, any electrons' heat and a film's interfaces are left out.", "known_error": "It usually reads low, and it failed its check on films. For about 55 bulk oxide glasses at room temperature, it gave a median 0.8 of the measured value, and 0.65 to 1.1 for eight in ten. About a quarter of those were measured as diffusivities, which we multiplied by our own heat capacities. For 19 oxide and nitride films the median was 0.8 too, but that range was 0.5 to 1.6, and it predicted the changes between one laboratory's films no better than assuming none. In–Zn and In–Ga–Zn oxides read 0.45 to 0.75, and no oxide of Hf or Zr could be checked. Other temperatures are nearly unchecked, and the cold values can be much lower still, as Si₃N₄'s was at 100 K.", "at_300_k_w_per_m_k": 0.94, "along_x_y_and_z_at_300_k_w_per_m_k": [0.913, 0.874, 1.03], "by_temperature_w_per_m_k": {"100 K": 0.459, "150 K": 0.647, "200 K": 0.778, "250 K": 0.871, "300 K": 0.94, "400 K": 1.03, "500 K": 1.08, "600 K": 1.12}}, "dielectric_response": {"method": "Perturbation theory in r²SCAN+rVV10 by our DFT code, on a shifted 2×2×2 mesh, with the ions' part from the harmonic modes at Γ. One soft mode can dominate that part in a cell.", "known_error": "These weren't themselves checked against measurements. In 356 oxide cells both constants were a median 2% above those of a method in VASP, whose static constant erred by about 25% against measured oxides. That one was 1.6 to 1.8 times too high for five of nine films with much La or Zr, and only 0.4 to 0.6 of the four highest measured constants, those of Nb₂O₅, SrTa₂O₆, LaLuO₃ and a bismuth borate.", "electronic_dielectric_constant": 2.34, "static_dielectric_constant": 7.29, "mean_born_charges_e": {"Al": 2.54, "Na": 1.09, "O": -1.66, "Si": 2.99}}, "run_times": ["r²SCAN+rVV10 relaxation, perturbation theory with a field and Allen–Feldman sums in our DFT code (99 atoms): 424 s on 16 vCPUs (AMD EPYC)."]}